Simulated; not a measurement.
{"formula": "Hf2Rh3Ga", "space_group": "P-3m1", "property": "plasma frequency and Fermi velocity", "method": {"name": "r²SCAN", "program": "The DFT code and BoltzTraP2 26.3.1", "known_error": "In our tests on 28 metals, its plasma frequencies missed the measured ones by 13% in the median and were mostly too high, most of all in the magnets Fe and FeSn, at 1.7 and 2.6 times the measured."}, "notes": ["BoltzTraP2 interpolated the bands from 2234 irreducible k-points. The sums over the Fermi surface are at 300 K, without spin–orbit coupling. The plasma frequency is Drude's, unscreened. All electrons are taken to have one mean free path λ, which isn't calculated. Correlations that make electrons heavier are left out."], "values": {"plasma_frequency_eV": 3.33, "rms_fermi_velocity_1e5_m_per_s": 2.87, "resistivity_times_mean_free_path_1e-16_ohm_m2": 14.0, "lowest_plasma_frequency_eV": 3.31, "highest_plasma_frequency_eV": 3.39, "resistivity_times_mean_free_path_along_best_axis_1e-16_ohm_m2": 13.2, "resistivity_times_mean_free_path_along_worst_axis_1e-16_ohm_m2": 14.4}, "structure": {"cell": {"a": 4.49, "c": 11.041}, "sites": [["Hf", "1a", 0, 0, 0], ["Hf", "1b", 0, 0, 0.5], ["Hf", "2d", "1/3", "2/3", 0.1802], ["Rh", "2c", 0, 0, 0.2514], ["Rh", "2d", "1/3", "2/3", 0.422], ["Rh", "2d", "1/3", "2/3", 0.9165], ["Ga", "2d", "1/3", "2/3", 0.6633]], "relaxed_in": "r²SCAN", "starting_structure": "a calculated one from the Alexandria database"}, "ground_state": {"method": "r²SCAN", "program": "dft", "energy_above_hull_meV_per_atom": 66, "magnetic_order": "none"}, "notes_on_the_results": {"notes": ["The plasma frequency is 3.31 eV in the ab plane and 3.39 along c, with a root mean square of 3.33. On their own k-mesh, these sums have 0.83 states per eV and atom at the Fermi level.", "The resistivity times λ is 14.4 × 10⁻¹⁶ Ω m² in the ab plane and 13.2 along c, with a harmonic mean of 14.0."]}, "run_times": {"this_property": ["r²SCAN single point with band energies (12 atoms, 243 k-points, bands at 60 k-points): 37 s on 4 vCPUs (Intel Xeon).", "r²SCAN single point with band energies, 9 runs (12 atoms, 243 k-points): from 12 s (bands at 303 k-points) to 70 s (bands at 1,117 k-points) on 16 vCPUs, summing to 5.5 min.", "BoltzTraP2, band interpolation and Boltzmann transport, 5 runs (12 atoms, 6 bands): from 3 s (60 irreducible k-points) to 26 s (2,234 irreducible k-points) on 4 vCPUs (AMD EPYC), summing to 44 s.", "Together these used 93 vCPU-minutes."]}}